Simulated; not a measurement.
{"step": "Mo(C6H6)2* → Mo(C6H6)* + C6H6*", "abbreviations": {"C6H6": "benzene, C6H6"}, "face": "hexagonal MoSi₂(10-11)", "about": "Part of a network of reactions for the thermal atomic layer deposition of MoSi2 on itself. The slab was cut from the crystal at rev-vdW-DF2's lattice (a = 4.612, c = 6.600 Å), and is 6.8 Å thick, with its lowest 45% of atoms held and Si outermost. In rev-vdW-DF2 it had the lowest surface energy, by only 0.7%, of 24 endings of 6 low-index faces that aren't polar, each in its smallest cell, at chemical potentials midway between those of the film's equilibria with its two neighbouring solids. In rev-vdW-DF2's tests of this slab with Cl, CO and an adatom, a finer k-mesh than the energies' moved an energy of adsorption by up to 0.02 eV (1.5%), a wider cell (where the site was the same) by 0.02 eV (1.3%), and more held layers by 0.03 eV (2.0%), where the percentages are of those energies' mean size. The solid MoSi2 of a cycle's reactions is the usual form, against which this one's static energy is +0.028 eV an atom in rev-vdW-DF2. The film is taken to be this form of the crystal, though it may grow in another, or be amorphous.", "method": "Plane-wave PAW DFT in our DFT code. rev-vdW-DF2 made the structures and vibrations, from starts that learned potentials proposed, and r²SCAN+rVV10, optB88-vdW and RPBE are single points on those structures. optB88-vdW is close kin to rev-vdW-DF2, so their agreement shows little, and RPBE has no dispersion, so it binds large fragments too weakly. A star marks what is adsorbed. Each fragment is alone in its cell on a clean face, where a film that grows is crowded and rough. Energies are electronic, with no zero-point energy unless they say so. The slab is Mo30Si70, with its lowest 45 atoms held, in a cell of 1.78 nm² by 27.5 Å, with a dipole correction. Its k-mesh is 2×2 shifted for structures and 2×2 shifted for energies, which are extrapolated from a Gaussian smearing of 0.2 eV. Each energy had a search for lower electronic states. rev-vdW-DF2's also tested for a magnet, and the other methods have spin only where it found one. Wavenumbers are with the slab held still, so by the reduced mass the stretch of a bond to one of its atoms is too low, by up to about half where that atom is much the lighter. Reactants and products are each at their lowest found, and apart, from runs that aren't among those timed here. For a metal complex that any cycle doses, a whole silane, H2, O2, O3 and N2O, that is only among the forms in which it lands from the gas. Free molecules and solids were relaxed in rev-vdW-DF2 too, in cells and meshes of their own, and each method has one cutoff for them and the slab. Atoms count as bonded within 1.22 times the sum of their covalent radii plus 0.1 Å, and hollows of different stacking aren't told apart.", "search": "The learned potential PET-MAD began 32 scans, and refined the lowest, which it also tried at 24 other places. Another learned potential climbed from 32 copies of the lowest tops. DFT tried 4 of the lowest paths, and a lower one may exist. Moves between sites and conformers are taken to be faster than the step. One calculator jumped between all these structures, which is the likely cause of any warning on its trajectory's energy.", "known_errors": ["Against 15 barriers of small molecules on Ru, Rh, Ir and NiAl, derived from measurements (three are those of functionals that match molecular beams, one of them RPBE), the mean absolute error was 0.41 eV (46% of the mean size) in rev-vdW-DF2, 0.50 (55%) in r²SCAN+rVV10, 0.35 (39%) in optB88-vdW and 0.16 (18%) in RPBE. On average rev-vdW-DF2 put the 7 from the gas 0.56 eV (77%) too low, the 5 splittings on the surface 0.29 eV (31%) too low and the 3 recombinations 0.28 eV (22%) too high. In rev-vdW-DF2, 29 differences between them of over 0.2 eV (0.87 on average) were 58% off, and 86% had the right sign. So rev-vdW-DF2 missed our pass mark (0.2 eV and 25%, with differences under 50% off and 85% right in sign). RPBE met it. Trends between faces are barely tested. No measured case had a halogen, a precursor or a large ligand, or was on Mo or a silicide.", "In all 26 whole reactions that were checked against tabulated enthalpies (of metal halides, carbonyls and RuO₄), all four methods put the way from the gaseous precursor to the film too far uphill, by a mean 1.6 to 1.9 eV a molecule (47% to 57% of the mean size). Their spread doesn't show this error, and how it's shared among the steps is unknown.", "A random 162 steps were searched again on PET-MAD alone, about three times as hard and from another seed. In rev-vdW-DF2 its top was over 0.1 eV lower (about 14% of a typical barrier) in 24, and that much higher in 11. Only 10 of the lower ones were converged saddles that lead to the products, and those were at most 0.5 eV lower.", "As a test of the program alone, VASP made r²SCAN+rVV10 single points on the same structures for 1099 steps of smaller fragments without spin. Its barriers differed from our DFT code's by a mean 0.004 eV (0.6% of their mean size), and by at most 0.03."], "outcome": "The top is a saddle that was converged on DFT's forces, with a negative curvature along its mode. DFT relaxations from its two sides gave the structures before and after it. Those could stop at 0.05 eV/Å, so either may be a shelf and no true minimum. It's the highest point of a path of several stages, not all of which DFT followed. The reactants are still whole on both sides of this saddle, so it only changes how they're bound. ", "top_above_the_reactants_eV": {"rev-vdW-DF2": 1.0, "r²SCAN+rVV10": 1.08, "optB88-vdW": 1.04, "RPBE": 1.45, "range": "0.45 eV, 39% of their mean size (0.08 eV without RPBE)"}, "top_above_the_free_molecule_eV": {"rev-vdW-DF2": -0.21, "r²SCAN+rVV10": -0.29, "optB88-vdW": -0.3, "RPBE": 1.24, "range": "1.54 eV, 302% of their mean size (0.09 eV without RPBE)", "signs": "differ, but only by RPBE's"}, "reaction_energy_eV": {"rev-vdW-DF2": -2.14, "r²SCAN+rVV10": -2.22, "optB88-vdW": -2.12, "RPBE": -1.85, "range": "0.37 eV, 18% of their mean size (0.10 eV without RPBE)", "signs": "agree"}, "rates": {"about": "By transition-state theory, at kT/h over the highest in free energy of the top and the two sides, with no tunnelling, diffusion or count of equivalent paths. Where two fragments meet, a constant is per site, and is to be multiplied by both coverages. The adsorbate's atoms vibrate harmonically on a rigid slab, with imaginary modes and those under 50 cm⁻¹ raised to that, which understates the entropy of what is loosely bound.", "°C": [200, 300, 400], "forward": {"rev-vdW-DF2_zero_point_change_to_the_top_eV": -0.04, "rev-vdW-DF2_prefactor_over_the_top_at_300_°C_per_s": "3.2e+12", "log10_rate_constant_per_s": {"rev-vdW-DF2": [2.2, 4.1, 5.4], "r²SCAN+rVV10": [1.4, 3.3, 4.7], "optB88-vdW": [1.8, 3.7, 5.1], "RPBE": [-2.6, 0.1, 2.0], "range": [4.8, 4.0, 3.4], "range_without_RPBE": [0.8, 0.8, 0.7]}}, "backward": {"rev-vdW-DF2_zero_point_change_to_the_top_eV": -0.04, "rev-vdW-DF2_prefactor_over_the_top_at_300_°C_per_s": "2.9e+11", "log10_rate_constant_per_s": {"rev-vdW-DF2": [-21.5, -15.7, -11.7], "r²SCAN+rVV10": [-23.3, -17.2, -12.9], "optB88-vdW": [-21.8, -16.0, -11.9], "RPBE": [-23.3, -17.2, -12.9], "range": [1.8, 1.5, 1.2], "range_without_RPBE": [1.8, 1.5, 1.2]}}, "from_the_gas": {"about": "Of an ideal gas that is trapped at every collision, and then either leaves or takes this step, on 15 sites a nm².", "collisions_per_site_and_s_at_10_Pa": [5100.0, 4600.0, 4300.0], "log10_chance_per_collision": {"rev-vdW-DF2": [-2.3, -2.5, -2.6], "r²SCAN+rVV10": [-1.5, -1.8, -2.0], "optB88-vdW": [-1.4, -1.7, -1.9], "RPBE": [-17.8, -15.2, -13.4], "range": [16.4, 13.5, 11.5], "range_without_RPBE": [0.9, 0.8, 0.7]}}}, "in_rev-vdW-DF2": {"apart": {"Mo(C6H6)2*": "no bond to the slab", "Mo(C6H6)*": "Mo to 1 Mo and 4 Si", "C6H6*": "no bond to the slab"}, "along_the_path": {"before": {"eV_against_the_top_on_the_structures_mesh": -0.96, "parting_Mo1–C24_Å": 2.31, "bonded": "no bond to the slab"}, "top": {"eV_against_the_top_on_the_structures_mesh": 0.0, "parting_Mo1–C24_Å": 2.3, "bonded": "Mo to 1 Si"}, "after": {"eV_against_the_top_on_the_structures_mesh": -0.52, "parting_Mo1–C24_Å": 2.34, "bonded": "Mo to 2 Si"}}, "at_the_top": {"bonds_to_the_slab_Å": {"Mo1–Si(s)": [2.73]}, "own_bonds_Å": {"Mo1–C2": 2.33, "Mo1–C4": 2.27, "C2–C4": 1.42, "Mo1–C6": 2.32, "C4–C6": 1.42, "Mo1–C8": 2.33, "C6–C8": 1.41, "Mo1–C10": 2.31, "C8–C10": 1.42, "Mo1–C12": 2.27, "C2–C12": 1.43, "C10–C12": 1.42, "Mo1–C14": 2.37, "C14–C16": 1.44, "C16–C18": 1.38, "Mo1–C20": 2.36, "C18–C20": 1.45, "Mo1–C22": 2.32, "C20–C22": 1.41, "Mo1–C24": 2.3, "C14–C24": 1.42, "C22–C24": 1.42}, "bader_charge_e": 0.51, "bader_charges_e": {"Mo1": 1.08, "C2": -0.1, "C4": -0.11, "C6": -0.12, "C8": -0.12, "C10": -0.12, "C12": -0.11, "C14": -0.14, "C16": -0.03, "C18": -0.04, "C20": -0.13, "C22": -0.13, "C24": -0.14}, "work_function_eV": {"clean": 5.08, "with_it": 3.55}, "largest_move_of_a_slab_atom_Å": 0.19, "wavenumbers_cm-1": "185i 34 43 49 63 77 81 110 126 177 244 254 297 320 345 366 400 427 441 568 580 589 591 599 601 733 769 803 814 826 835 882 892 910 925 935 939 954 967 972 983 991 996 998 1004 1110 1113 1119 1124 1126 1139 1303 1307 1353 1385 1406 1409 1420 1424 1440 1462 1473 1525 3040 3043 3044 3075 3085 3091 3092 3099 3105 3106 3108 3112", "structure_Å": "Mo1 0.00 0.00 2.83; C2 -0.92 0.81 4.81; H3 -0.94 0.28 5.76; C4 0.23 1.56 4.46; H5 1.05 1.66 5.16; C6 0.26 2.27 3.22; H7 1.11 2.89 2.94; C8 -0.83 2.12 2.34; H9 -0.80 2.65 1.39; C10 -1.93 1.26 2.61; H11 -2.72 1.11 1.88; C12 -1.95 0.56 3.85; H13 -2.77 -0.12 4.08; C14 1.99 -1.05 3.58; H15 2.96 -0.57 3.65; C16 1.26 -1.44 4.76; H17 1.67 -1.21 5.75; C18 0.01 -2.01 4.65; H19 -0.58 -2.24 5.54; C20 -0.57 -2.23 3.34; H21 -1.57 -2.65 3.24; C22 0.30 -2.22 2.22; H23 -0.04 -2.61 1.26; C24 1.57 -1.61 2.35; H25 2.23 -1.54 1.48; Si(s) 0.21 0.24 0.12"}}, "notes": ["Mo(C6H6)2* is taken as it lands from the gas, with no full bond from its Mo to the slab. A form with one may be much lower, and may be the one in which it lands on another face.", "Whatever has over nine atoms other than H is in a wider cell than the rest. Each energy is taken against its own cell's clean slab."], "run_times": ["a search for a fragment's poses with the learned potential PET-MAD (125 atoms): 841 s on 16 vCPUs (AMD EPYC).", "a search for a step's saddles with the learned potential PET-MAD (125 atoms): 3,217 s on 16 vCPUs (AMD EPYC).", "rev-vdW-DF2 search for a saddle and its ends in our DFT code, with the learned potential PET-MAD choosing the steps (125 atoms): 9,908 s on 16 vCPUs (AMD EPYC).", "rev-vdW-DF2 relaxation of a slab in our DFT code (100 atoms): 159 s on 16 vCPUs (Intel Xeon).", "rev-vdW-DF2 single point on a slab in our DFT code, with a search for lower electronic states, 3 runs (100 to 125 atoms): 29 to 360 s each on 16 vCPUs (AMD EPYC).", "r²SCAN+rVV10 single point on a slab in our DFT code, with a search for lower electronic states, 2 runs (100 to 125 atoms): 99 to 125 s each on 16 vCPUs (AMD EPYC, Intel Xeon).", "optB88-vdW single point on a slab in our DFT code, with a search for lower electronic states, 2 runs (100 to 125 atoms): 38 to 53 s each on 16 vCPUs (AMD EPYC).", "RPBE single point on a slab in our DFT code, with a search for lower electronic states, 2 runs (100 to 125 atoms): 56 to 91 s each on 16 vCPUs (Intel Xeon).", "searches for saddles and their ends with a learned potential, and not DFT (125 atoms): 23 s on one shared H100.", "rev-vdW-DF2 force constants of an adsorbate by finite differences in our DFT code, 5 runs (125 atoms): 737 to 2,419 s each on 16 vCPUs (AMD EPYC, Intel Xeon)."]}